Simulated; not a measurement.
{"formula": "Ba2SiS8O28", "space_group": "P2_1/c", "property": "refractive index and optical absorption", "method": {"name": "r²SCAN by independent particles, moved to HSE06's gap, without excitons, local fields, phonons or spin–orbit coupling", "program": "dft", "known_error": "In our tests on 54 crystals with direct gaps over 1.2 eV, it missed the refractive index measured below the gap by 3% on average, while Abbe numbers were about a quarter too high, and absorption near the edge was often only half the measured."}, "notes": ["The onsets share the error of HSE06's gap. In our tests on 19 crystals other than halides to which it gave over 6 eV, HSE06 missed the measured gap, mostly an edge of absorption, by 0.65 eV on average, and was usually too narrow.", "The remaining notes are on the crystal's structure and ground state.", "The gap in r²SCAN is typically 20 to 30% too narrow, by our tests."], "structure": {"cell": {"a": 7.335, "b": 13.597, "c": 13.617, "beta": 114.26}, "sites": [["Ba", "4e", 0.3476, 0.1396, 0.659], ["Si", "2a", 0, 0, 0], ["S", "4e", 0.1222, 0.7082, 0.5812], ["S", "4e", 0.19, 0.5323, 0.892], ["S", "4e", 0.2565, 0.0753, 0.2231], ["S", "4e", 0.2594, 0.1413, 0.9406], ["O", "4e", 0.0217, 0.0497, 0.6573], ["O", "4e", 0.0385, 0.7129, 0.0074], ["O", "4e", 0.0359, 0.1812, 0.8655], ["O", "4e", 0.0812, 0.0188, 0.1404], ["O", "4e", 0.1284, 0.6146, 0.5232], ["O", "4e", 0.2103, 0.0726, 0.3253], ["O", "4e", 0.2188, 0.0562, 0.0004], ["O", "4e", 0.2439, 0.1776, 0.1963], ["O", "4e", 0.2678, 0.0055, 0.4999], ["O", "4e", 0.3103, 0.6049, 0.8695], ["O", "4e", 0.3053, 0.7238, 0.6725], ["O", "4e", 0.3345, 0.1087, 0.8652], ["O", "4e", 0.3657, 0.2172, 0.0141], ["O", "4e", 0.4409, 0.0262, 0.243]], "relaxed_in": "r²SCAN", "starting_structure": "a guess, made by putting other elements into another crystal's structure, and relaxing or resizing it with learned potentials"}, "values": {"refractive_index_at_long_wavelengths": 1.54, "electronic_permittivity": 2.36, "refractive_index_at_589_nm": 1.55, "birefringence_at_long_wavelengths": 0.005, "birefringence_at_589_nm": 0.005, "abbe_number": 76, "onset_of_direct_absorption_at_1_per_μm_eV": 8.27, "onset_above_band_gap_eV": 1.14, "onset_of_direct_absorption_at_10_per_μm_eV": 8.85, "direct_absorption_at_589_nm_per_μm": 0, "efficiency_of_an_ideal_solar_cell_0.5_μm_thick_by_direct_absorption_percent": 0.0}, "ground_state": {"method": "r²SCAN", "program": "dft", "energy_above_hull_meV_per_atom": 0, "magnetic_order": "none"}, "notes_on_the_results": {"notes": ["Every transition is moved up by 1.20 eV, which makes the least direct gap 7.14 eV, as in HSE06. That is also its band gap.", "The transition across r²SCAN's least direct gap, at Γ, is forbidden or nearly so: its Kane energy 2|p|²/m is under 0.01 eV. The first transition at that point whose mean Kane energy is 1 eV or more lies 1.80 eV higher.", "Direct absorption that is under 1 per μm, but can still matter in a thick piece, begins at the least direct gap of 7.14 eV.", "Some polarisation reaches 1 per μm at 8.24 eV, and at 8.35 eV all of them do, a spread of 0.11 eV. The first polarisation lies at 48° from c and the last at 23° from a, 90° apart.", "Up to 14 eV, the mean ε₂, smoothed by 0.1 eV, has a peak of 2.9 at 10.5 eV."]}, "run_times": {"this_property": ["HSE06 single point with band energies (78 atoms, 4 k-points, bands at 6 k-points): 1.7 min on 32 vCPUs (Intel Xeon).", "r²SCAN single point with independent-particle optics (78 atoms, 16 k-points, 531 bands, k·p interpolation between the k-points): 2.2 min on 16 vCPUs (Intel Xeon).", "r²SCAN single point with independent-particle optics (78 atoms, 16 k-points, 1 k-point for the optics, 189 empty bands): 83 s on 16 vCPUs (Intel Xeon).", "Together these used 1.9 vCPU-hours."]}}